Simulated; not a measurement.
{"material": "KNb₀.₇₅Sb₀.₂₅O₃/Ba₀.₅Pb₀.₅SnO₃ on KNb₀.₇₅Sb₀.₂₅O₃(001)", "family": "junctions of perovskite oxides", "design": {"substrate": "KNb0.75Sb0.25O3", "face": "001", "first": "KNb0.75Sb0.25O3", "second": "Ba0.5Pb0.5SnO3"}, "junction": "KNb₀.₇₅Sb₀.₂₅O₃/Ba₀.₅Pb₀.₅SnO₃ on KNb₀.₇₅Sb₀.₂₅O₃(001)", "structure": "perovskite", "substrate": "KNb₀.₇₅Sb₀.₂₅O₃", "face": "(001)", "method": {"program": "dft", "version": "0.2.0 for most permittivities and relaxations of superlattices", "settings": "PAW at 520 eV. Each layer is relaxed in r²SCAN as a strained bulk crystal. Its band edges are those of a dielectric-dependent hybrid, which is PBE0 with its share of exact exchange set once to the inverse of the layer's electronic permittivity in r²SCAN. r²SCAN adds the shifts from a finer k-mesh and from spin–orbit coupling. The potentials at the atoms of an r²SCAN superlattice line up the two layers, whose middles are held while the interfaces relax, and the barriers are the mean of its two interfaces'."}, "check_against_measurements": {"summary": "The barrier for holes was compared with five measured junctions (Schafranek et al., 2011; Treske et al., 2015; Baniecki et al., 2017; Kim et al., 2019; Hoffmann et al., 2026), which are too few for a verdict. Two of the five are photoemission values that their authors think 0.3 and 0.4 eV too small, and two more junctions were left out since laboratories disagree. Its mean error was 0.58 eV in a value, more than the measured values' mean size of 0.34 eV, and 0.43 eV in a change between two junctions, which beats predicting no change (0.73 eV) only through one of the five. Two barriers calculated as 1.1 eV were measured as 0.16 and 0.30 eV, and one calculated as −0.54 eV as 0.15 eV. HSE06, which hadn't been chosen beforehand, did better on the same five, with 0.37 eV in a value and 0.16 eV in a change. The barrier for electrons did worse than predicting no change, with a mean error of 1.2 eV on six junctions, whose values were derived from valence offsets and gaps, or from tunnelling fits that their authors call underestimates (Kim et al., 2017 and 2019; Cho et al., 2021). Alloys and the gaps are unchecked.", "properties": {"barrier for holes": {"bar": "missed, with too few cases, an error in a change of 0.43 eV, against a bar of 0.35 and 0.73 for predicting no change, and an error in a value of 0.58 eV, against a bar of 0.17", "least_change_taken_as_resolved": "0.75 eV"}}, "failed": {"barrier for electrons": "an error in a change of 0.83 eV, against a bar of 0.13 and 0.27 for predicting no change"}}, "warnings": "An alloy is one small ordered cell, the interfaces are undoped, and the atoms don't vibrate. Whether a layer could be grown, or would relax its strain, separate or take another structure, is untested. Each bulk layer keeps a centre of inversion, so a ferroelectric is calculated unpolarised. The superlattice's free planes can polarise. In five junctions with a titanate, barring their moves in the plane changed the r²SCAN line-up by up to 0.05 eV. Relaxed in the DFT code's r²SCAN, eleven alloys' lattice constants lay from 0.1% below to 0.8% above the interpolated ones, so an alloy's strains can be out by that much. Two B cations in equal amounts are in rock-salt order, whose gap may be far from a random alloy's. The layers share an AO plane at one interface and a BO₂ plane at the other, and the barriers are the mean of the two. Those planes leave no charge even where the cations' valences differ, so any electron gas is left out.", "definitions": "The barrier for electrons is the second layer's conduction edge less the first's, and that for holes is the first's valence edge less the second's. Of the four methods, the last is the result, and the only one that the check against measurements speaks of. The substrate only sets the lattice in the plane. Strain is positive under tension, against a lattice that in an alloy is interpolated linearly between calculated ones.", "barriers_from_the_first_layer_into_the_second_eV": {"r²SCAN": {"electrons": 0.288, "holes": -0.124}, "HSE06": {"electrons": 0.246, "holes": -0.306}, "dielectric-dependent hybrid": {"electrons": 0.215, "holes": -0.244}, "that hybrid with spin–orbit coupling": {"electrons": 0.208, "holes": -0.247}}, "calculated_alignment": "staggered (type II)", "layers": [{"material": "KNb₀.₇₅Sb₀.₂₅O₃", "is_an_ordered_model_of_an_alloy": true, "strains_along_the_cell_vectors_in_the_plane_percent": [0.0, 0.0], "principal_strains_in_the_plane_percent": [0.0, 0.0], "strain_along_the_growth_percent": -0.04, "mean_bonds_A": {"Nb–O": 1.994, "Sb–O": 1.994}, "mean_B_O_B_angles_degrees": {"in the plane": 180.0, "across the plane": 180.0}, "electronic_permittivity_r2scan": 5.06, "share_of_exact_exchange": 0.198, "orbitals_of_the_edges_r2scan": {"valence": {"O 2p": 1.0}, "conduction": {"Nb 4d": 1.0}}, "gap_eV": {"r²SCAN": 2.012, "HSE06": 2.9, "dielectric-dependent hybrid": 3.203, "that hybrid with spin–orbit coupling": 3.199}, "structure_before_relaxing_A": {"symbols": ["O", "O", "O", "O", "O", "O", "O", "O", "O", "O", "O", "O", "Nb", "Nb", "Nb", "Sb", "K", "K", "K", "K"], "cell": [[5.64, 0.0, 0.0], [0.0, 5.64, 0.0], [0.0, 0.0, 7.976]], "positions": [[1.269, 1.551, -0.199404], [4.089, 1.269, 0.199404], [1.551, 4.371, -0.199404], [4.371, 4.089, 0.199404], [0.281994, 0.0, 1.994], [2.538006, 2.82, 1.994], [1.269, 1.551, 4.187404], [4.089, 1.269, 3.788596], [1.551, 4.371, 4.187404], [4.371, 4.089, 3.788596], [-0.281994, 0.0, 5.982], [3.101994, 2.82, 5.982], [0.0, 0.0, 0.0], [2.82, 2.82, 0.0], [0.0, 0.0, 3.988], [2.82, 2.82, 3.988], [2.82, 0.0, 1.994], [0.0, 2.82, 1.994], [2.82, 0.0, 5.982], [0.0, 2.82, 5.982]]}, "structure_after_relaxing_A": {"symbols": ["O", "O", "O", "O", "O", "O", "O", "O", "O", "O", "O", "O", "Nb", "Nb", "Nb", "Sb", "K", "K", "K", "K"], "cell": [[5.64, 0.0, 0.0], [0.0, 5.64, 0.0], [3.7e-05, 6e-05, 7.972989]], "positions": [[1.410257, 1.410378, 7.972894], [4.229731, 1.410144, 6.4e-05], [1.410305, 4.229917, 7.972924], [4.22978, 4.229683, 9.5e-05], [0.000197, -2.8e-05, 1.993051], [2.819895, 2.819974, 1.992842], [1.409827, 1.409816, 3.986607], [4.230246, 1.409831, 3.986404], [1.409791, 4.23023, 3.986585], [4.230209, 4.230245, 3.986382], [5.639839, 8.8e-05, 5.979938], [2.820142, 2.820086, 5.980147], [0.0, 0.0, -0.0], [2.82, 2.82, -0.0], [1.8e-05, 3e-05, 3.986494], [2.820018, 2.82003, 3.986494], [2.820085, 5.1e-05, 1.987983], [2.2e-05, 2.819997, 1.987964], [2.819951, 9e-06, 5.985005], [1.4e-05, 2.820063, 5.985025]]}}, {"material": "Ba₀.₅Pb₀.₅SnO₃", "is_an_ordered_model_of_an_alloy": true, "strains_along_the_cell_vectors_in_the_plane_percent": [-2.78, -2.78], "principal_strains_in_the_plane_percent": [-2.78, -2.78], "strain_along_the_growth_percent": 3.02, "mean_bonds_A": {"Sn–O": 2.052}, "mean_B_O_B_angles_degrees": {"in the plane": 161.4, "across the plane": 174.3}, "electronic_permittivity_r2scan": 4.89, "share_of_exact_exchange": 0.205, "orbitals_of_the_edges_r2scan": {"valence": {"O 2s": 0.008, "O 2p": 0.706, "Sn 5p": 0.016, "Pb 6s": 0.263, "Pb 6p": 0.006}, "conduction": {"O 2s": 0.177, "O 2p": 0.178, "Sn 5s": 0.601, "Ba 6s": 0.015, "Pb 6s": 0.026}}, "gap_eV": {"r²SCAN": 2.176, "HSE06": 2.839, "dielectric-dependent hybrid": 3.175, "that hybrid with spin–orbit coupling": 3.16}, "structure_before_relaxing_A": {"symbols": ["O", "O", "O", "O", "O", "O", "O", "O", "O", "O", "O", "O", "Sn", "Sn", "Sn", "Sn", "Ba", "Pb", "Ba", "Pb"], "cell": [[5.64, 0.0, 0.0], [0.0, 5.64, 0.0], [0.0, 0.0, 8.342707]], "positions": [[1.269, 1.551, -0.208589], [4.089, 1.269, 0.208589], [1.551, 4.371, -0.208589], [4.371, 4.089, 0.208589], [0.281971, 0.0, 2.085677], [2.538029, 2.82, 2.085677], [1.551, 1.269, 4.379943], [4.371, 1.551, 3.962764], [1.269, 4.089, 4.379943], [4.089, 4.371, 3.962764], [-0.281971, 0.0, 6.25703], [3.101971, 2.82, 6.25703], [0.0, 0.0, 0.0], [2.82, 2.82, 0.0], [0.0, 0.0, 4.171353], [2.82, 2.82, 4.171353], [2.82, 0.0, 2.085677], [0.0, 2.82, 2.085677], [2.82, 0.0, 6.25703], [0.0, 2.82, 6.25703]]}, "structure_after_relaxing_A": {"symbols": ["O", "O", "O", "O", "O", "O", "O", "O", "O", "O", "O", "O", "Sn", "Sn", "Sn", "Sn", "Ba", "Pb", "Ba", "Pb"], "cell": [[5.64, 0.0, 0.0], [0.0, 5.64, 0.0], [0.0, -0.028237, 8.450643]], "positions": [[1.172604, 1.620233, 8.406466], [4.007521, 1.189103, 0.030564], [1.632479, 4.42266, 8.420079], [4.467396, 3.991531, 0.044176], [0.051666, -0.007059, 2.112661], [2.66189, 2.812941, 2.112661], [1.632479, 1.174985, 4.255885], [4.467396, 1.634351, 4.181145], [1.172604, 3.977413, 4.269497], [4.007521, 4.436778, 4.194757], [5.588334, -0.021177, 6.337982], [2.97811, 2.798823, 6.337982], [0.0, 0.0, 0.0], [2.82, 2.82, -0.0], [0.0, -0.014118, 4.225321], [2.82, 2.805882, 4.225321], [2.834933, -0.007059, 2.112661], [0.098563, 2.812941, 2.112661], [2.805067, -0.021177, 6.337982], [-0.098563, 2.798823, 6.337982]]}}], "superlattice": {"thicknesses_A": {"Ba₀.₅Pb₀.₅SnO₃": 23.2, "KNb₀.₇₅Sb₀.₂₅O₃": 25.9}, "atoms_held": [1, 3, 6, 8, 11, 14, 17, 20, 23, 26, 29, 31, 34, 36, 39, 42, 45, 48, 51, 53, 56, 59, 63, 66, 70, 73, 76, 79, 82, 85, 89, 92, 95, 98, 102, 105, 108, 111, 115, 118], "structure_before_relaxing_A": {"symbols": ["O", "O", "O", "O", "O", "O", "O", "O", "O", "O", "O", "O", "O", "O", "O", "O", "O", "O", "O", "O", "O", "O", "O", "O", "O", "O", "O", "O", "O", "O", "O", "O", "O", "Sn", "Sn", "Sn", "Sn", "Sn", "Sn", "Sn", "Sn", "Sn", "Sn", "Sn", "Ba", "Ba", "Ba", "Pb", "Pb", "Pb", "Ba", "Ba", "Pb", "Pb", "Pb", "O", "O", "O", "O", "O", "O", "O", "O", "O", "O", "O", "O", "O", "O", "O", "O", "O", "O", "O", "O", "O", "O", "O", "O", "O", "O", "O", "O", "O", "O", "O", "O", "O", "O", "O", "O", "O", "O", "O", "Nb", "Nb", "Nb", "Nb", "Nb", "Nb", "Nb", "Nb", "Nb", "Nb", "Sb", "Sb", "Sb", "K", "K", "K", "K", "K", "K", "K", "K", "K", "K", "K", "K", "K"], "cell": [[5.64, 0.0, 0.0], [0.0, 5.64, 0.0], [0.00012, -0.077457, 49.151482]], "positions": [[1.172724, 1.571013, 49.107306], [1.172604, 1.620233, 8.406466], [1.172604, 1.591996, 16.857109], [4.007521, 1.160866, 8.481207], [4.007521, 1.132629, 16.93185], [1.632599, 4.37344, 49.120919], [1.632479, 4.42266, 8.420079], [1.632479, 4.394423, 16.870722], [4.467396, 3.963294, 8.494819], [4.467396, 3.935057, 16.945462], [0.051666, 5.632941, 2.112661], [0.051666, 5.604704, 10.563304], [0.051666, 5.576467, 19.013947], [2.66189, 2.812941, 2.112661], [2.66189, 2.784704, 10.563304], [2.66189, 2.756467, 19.013947], [1.632479, 1.174985, 4.255885], [1.632479, 1.146748, 12.706528], [1.632479, 1.118511, 21.157171], [4.467396, 1.634351, 4.181145], [4.467396, 1.606114, 12.631788], [4.467396, 1.577877, 21.082431], [1.172604, 3.977413, 4.269497], [1.172604, 3.949176, 12.72014], [1.172604, 3.920939, 21.170783], [4.007521, 4.436778, 4.194757], [4.007521, 4.408541, 12.6454], [4.007521, 4.380304, 21.096043], [5.588334, 5.618823, 6.337982], [5.588334, 5.590586, 14.788625], [2.97811, 2.798823, 6.337982], [2.97811, 2.770586, 14.788625], [2.97811, 2.742349, 23.239268], [-0.0, -0.0, 0.0], [5.64, 5.611763, 8.450643], [5.64, 5.583526, 16.901286], [2.82, 2.791763, 8.450643], [2.82, 2.763526, 16.901286], [5.64, 5.625882, 4.225321], [5.64, 5.597645, 12.675964], [5.64, 5.569408, 21.126607], [2.82, 2.805882, 4.225321], [2.82, 2.777645, 12.675964], [2.82, 2.749408, 21.126607], [2.834933, 5.632941, 2.112661], [2.834933, 5.604704, 10.563304], [2.834933, 5.576467, 19.013947], [0.098563, 2.812941, 2.112661], [0.098563, 2.784704, 10.563304], [0.098563, 2.756467, 19.013947], [2.805067, 5.618823, 6.337982], [2.805067, 5.590586, 14.788625], [5.541437, 2.798823, 6.337982], [5.541437, 2.770586, 14.788625], [5.541437, 2.742349, 23.239268], [1.41023, 1.332681, 25.232421], [1.410267, 1.332741, 33.20541], [1.410304, 1.332801, 41.178399], [4.229741, 1.332507, 25.23258], [4.229778, 1.332567, 33.205569], [4.229815, 1.332627, 41.178558], [4.229731, 1.410144, 6.4e-05], [1.410278, 4.15222, 25.232451], [1.410315, 4.15228, 33.20544], [1.410352, 4.15234, 41.178429], [4.22979, 4.152046, 25.232611], [4.229827, 4.152106, 33.2056], [4.229864, 4.152166, 41.178589], [4.22978, 4.229683, 9.5e-05], [0.000207, 5.562335, 27.225567], [0.000244, 5.562395, 35.198556], [0.000281, 5.562455, 43.171545], [2.819905, 2.742337, 27.225358], [2.819942, 2.742397, 35.198347], [2.819979, 2.742457, 43.171336], [1.409837, 1.332179, 29.219123], [1.409874, 1.332239, 37.192112], [1.409911, 1.332299, 45.165101], [4.230256, 1.332194, 29.21892], [4.230293, 1.332254, 37.191909], [4.23033, 1.332314, 45.164898], [1.409801, 4.152593, 29.219101], [1.409838, 4.152653, 37.19209], [1.409875, 4.152713, 45.165079], [4.230219, 4.152608, 29.218898], [4.230256, 4.152668, 37.191887], [4.230293, 4.152728, 45.164876], [5.639812, 5.562391, 23.239465], [5.639849, 5.562451, 31.212454], [5.639886, 5.562511, 39.185443], [5.639923, 5.562571, 47.158432], [2.820152, 2.742449, 31.212663], [2.820189, 2.742509, 39.185652], [2.820226, 2.742569, 47.158641], [5.64001, 5.562363, 25.232516], [5.640047, 5.562423, 33.205505], [5.640084, 5.562483, 41.178494], [2.82001, 2.742363, 25.232516], [2.820047, 2.742423, 33.205505], [2.820084, 2.742483, 41.178494], [2.82, 2.82, 0.0], [5.640028, 5.562393, 29.21901], [5.640065, 5.562453, 37.191999], [5.640102, 5.562513, 45.164988], [2.820028, 2.742393, 29.21901], [2.820065, 2.742453, 37.191999], [2.820102, 2.742513, 45.164988], [2.820095, 5.562414, 27.220499], [2.820132, 5.562474, 35.193488], [2.820169, 5.562534, 43.166477], [5.640032, 2.74236, 27.22048], [5.640069, 2.74242, 35.193469], [0.000106, 2.74248, 43.166458], [2.819924, 5.562312, 23.244532], [2.819961, 5.562372, 31.217521], [2.819998, 5.562432, 39.19051], [2.820035, 5.562492, 47.163499], [5.640024, 2.742426, 31.217541], [5.640061, 2.742486, 39.19053], [5.640098, 2.742546, 47.163519]]}, "structure_after_relaxing_A": {"symbols": ["O", "O", "O", "O", "O", "O", "O", "O", "O", "O", "O", "O", "O", "O", "O", "O", "O", "O", "O", "O", "O", "O", "O", "O", "O", "O", "O", "O", "O", "O", "O", "O", "O", "Sn", "Sn", "Sn", "Sn", "Sn", "Sn", "Sn", "Sn", "Sn", "Sn", "Sn", "Ba", "Ba", "Ba", "Pb", "Pb", "Pb", "Ba", "Ba", "Pb", "Pb", "Pb", "O", "O", "O", "O", "O", "O", "O", "O", "O", "O", "O", "O", "O", "O", "O", "O", "O", "O", "O", "O", "O", "O", "O", "O", "O", "O", "O", "O", "O", "O", "O", "O", "O", "O", "O", "O", "O", "O", "O", "Nb", "Nb", "Nb", "Nb", "Nb", "Nb", "Nb", "Nb", "Nb", "Nb", "Sb", "Sb", "Sb", "K", "K", "K", "K", "K", "K", "K", "K", "K", "K", "K", "K", "K"], "cell": [[5.64, 0.0, 0.0], [0.0, 5.64, 0.0], [0.00012, -0.077457, 49.151482]], "positions": [[1.421834, 1.377466, 49.233992], [1.172604, 1.620233, 8.406466], [1.17743, 1.585012, 16.867033], [4.007521, 1.160866, 8.481207], [4.000972, 1.121575, 16.947439], [1.465454, 4.147358, 49.265919], [1.632479, 4.42266, 8.420079], [1.635732, 4.395433, 16.876972], [4.467396, 3.963294, 8.494819], [4.477348, 3.924197, 16.914986], [-0.00923, 5.777626, 2.13151], [0.051666, 5.604704, 10.563304], [0.029201, 5.442849, 19.020393], [2.870137, 2.781816, 2.104071], [2.66189, 2.784704, 10.563304], [2.693992, 2.787537, 19.018787], [1.633337, 1.172817, 4.257191], [1.632479, 1.146748, 12.706528], [1.601047, 1.134472, 21.127623], [4.476896, 1.653718, 4.216761], [4.467396, 1.606114, 12.631788], [4.461886, 1.584484, 21.096538], [1.167348, 3.982936, 4.20516], [1.172604, 3.949176, 12.72014], [1.138706, 3.898326, 21.168626], [4.002067, 4.442944, 4.194481], [4.007521, 4.408541, 12.6454], [4.035992, 4.335391, 21.143482], [5.594276, 5.505035, 6.337466], [5.588334, 5.590586, 14.788625], [2.96235, 2.825462, 6.335595], [2.97811, 2.770586, 14.788625], [2.913861, 2.733053, 23.251712], [-0.002027, -0.010605, 0.019796], [5.64, 5.611763, 8.450643], [5.639645, 5.586682, 16.90276], [2.82, 2.791763, 8.450643], [2.820101, 2.761822, 16.908347], [5.634583, 5.627082, 4.228535], [5.64, 5.597645, 12.675964], [5.633264, 5.572359, 21.138536], [2.803905, 2.811072, 4.216988], [2.82, 2.777645, 12.675964], [2.795635, 2.746991, 21.135447], [2.80187, 5.62019, 2.087286], [2.834933, 5.604704, 10.563304], [2.82975, 5.584466, 19.044013], [-0.098609, 2.696286, 2.143177], [0.098563, 2.784704, 10.563304], [0.071795, 2.855599, 19.00974], [2.804418, 5.634832, 6.338446], [2.805067, 5.590586, 14.788625], [5.540679, 2.892244, 6.345041], [5.541437, 2.770586, 14.788625], [5.503832, 2.734031, 23.046821], [1.439111, 1.344295, 25.217031], [1.410267, 1.332741, 33.20541], [1.407745, 1.375773, 41.179155], [4.267717, 1.348295, 25.241406], [4.229778, 1.332567, 33.205569], [4.231043, 1.375745, 41.179202], [4.190349, 1.422778, 0.086811], [1.448908, 4.166239, 25.203067], [1.410315, 4.15228, 33.20544], [1.412702, 4.194554, 41.182745], [4.276547, 4.145969, 25.223714], [4.229827, 4.152106, 33.2056], [4.226828, 4.194746, 41.182713], [4.220985, 4.181481, 0.113036], [0.016421, 5.564112, 27.212335], [0.000244, 5.562395, 35.198556], [0.000124, 5.578492, 43.177265], [2.820307, 2.752582, 27.225845], [2.819942, 2.742397, 35.198347], [2.820458, 2.750591, 43.168394], [1.408341, 1.336064, 29.215442], [1.409874, 1.332239, 37.192112], [1.416047, 1.336316, 45.173262], [4.22982, 1.333923, 29.21097], [4.230293, 1.332254, 37.191909], [4.224556, 1.336492, 45.174662], [1.408279, 4.156083, 29.218501], [1.409838, 4.152653, 37.19209], [1.413812, 4.146866, 45.166379], [4.229665, 4.158454, 29.213969], [4.230256, 4.152668, 37.191887], [4.226236, 4.147318, 45.16712], [5.620596, 5.602311, 23.238343], [5.639731, 5.565195, 31.207578], [5.639886, 5.562511, 39.185443], [5.64158, 5.552747, 47.13074], [2.821938, 2.743596, 31.20931], [2.820189, 2.742509, 39.185652], [2.819041, 2.750979, 47.172196], [5.536139, 5.564737, 25.217914], [5.640047, 5.562423, 33.205505], [5.642152, 5.46187, 41.190519], [2.711602, 2.742684, 25.223711], [2.820047, 2.742423, 33.205505], [2.822068, 2.642035, 41.176072], [2.810424, 2.816589, -0.019133], [5.638629, 5.565579, 29.216024], [5.640065, 5.562453, 37.191999], [5.640529, 5.560207, 45.188844], [2.818238, 2.746168, 29.216059], [2.820065, 2.742453, 37.191999], [2.820165, 2.742149, 45.151316], [2.798755, 5.565797, 27.227632], [2.820132, 5.562474, 35.193488], [2.8209, 5.54228, 43.175275], [5.619322, 2.746745, 27.230206], [5.640069, 2.74242, 35.193469], [0.00068, 2.719098, 43.176029], [2.775716, 5.556747, 23.207693], [2.819423, 5.564307, 31.216667], [2.819998, 5.562432, 39.19051], [2.822395, 5.563167, 47.155753], [5.639994, 2.743941, 31.21664], [5.640061, 2.742486, 39.19053], [5.638142, 2.739172, 47.170108]]}}, "run_times": ["r²SCAN relaxation of a strained layer in the DFT code, 4 runs (20 atoms): 22 to 53 s each on 16 vCPUs (AMD EPYC, Intel Xeon).", "r²SCAN bands and permittivity of a strained layer in the DFT code, 2 runs (20 atoms): 102 to 119 s each on 16 vCPUs (AMD EPYC).", "r²SCAN, HSE06, dielectric-dependent hybrid and spin–orbit levels of a strained layer in the DFT code, 2 runs (20 atoms): 177 to 197 s each on 16 vCPUs (AMD EPYC).", "r²SCAN relaxation of the superlattice (120 atoms): 544 s on 16 vCPUs (Intel Xeon)."]}